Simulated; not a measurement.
{"formula": "Sb5O7I", "space_group": "P2_1/c", "property": "relaxed structure and formation energy", "method": {"name": "r²SCAN+rVV10", "program": "our DFT code", "known_error": "On layered crystals in our tests, it missed measured formation enthalpies by 0.08 eV per atom and volumes by 1.9% on average. Its competing phases and elements may have used any of our builds. Put on one zero, their energies agreed within 0.13 meV per atom in nine of ten, but about one magnetic run in fifty ended in another state."}, "notes": ["A learned potential took the relaxation's first steps, and DFT finished it. No distortion of lower symmetry was looked for, except any that an order of spins or orbitals brings, so the crystal may be unstable against one.", "The values with spin–orbit coupling rest on a further run, with no atom moved. All the others leave it out. In our tests on six compounds, our DFT code and VASP differed by 0.01 eV per atom on average in the coupling's effect on the formation energy.", "The hull is built from a list of measured and predicted phases of these elements, in the same method. Most of those were relaxed by a learned potential and then loosely by DFT, which in a few left the potential's cell as it was.", "A label such as Sb1 counts that element's sites, in the structure's order.", "The formation energy is relative to rhombohedral Sb, O₂ molecules and solid I₂.", "The gap in r²SCAN+rVV10 is typically 20 to 30% too narrow, by our tests.", "With spin–orbit coupling a gap in r²SCAN+rVV10 is usually too narrow, so it needn't be nearer the real one than the gap without."], "caution": "Some of these results are doubtful; see the notes after them.", "values": {"formation_energy_eV_per_atom": -1.347, "energy_above_hull_meV_per_atom": 4, "cohesive_energy_eV_per_atom": 4.07, "band_gap_eV": 2.98, "gap_is_direct": true, "least_direct_gap_eV": 2.98, "density_g_per_cm3": 5.7, "volume_Å3_per_atom": 18.99, "magnetic_order": "none", "formation_energy_with_spin_orbit_eV_per_atom": -1.332, "band_gap_with_spin_orbit_eV": 2.8, "least_direct_gap_with_spin_orbit_eV": 2.8, "dimensions_of_bonding": 2, "is_polar": false, "nearest_neighbours_Å": {"Sb–O": 1.95, "O–I": 3.59}, "neighbours": {"Sb1 and Sb5": "4 O (3 at 1.96 to 2.08 and 1 at 2.66 to 2.70 Å) [SbO₃ trigonal pyramid; more O from 2.96 Å]", "Sb2, Sb3 and Sb4": "3 O at 1.95 to 2.03 Å [SbO₃ trigonal pyramid]", "O1, O5, O6 and O7": "2 Sb at 1.95 to 2.00 Å (115 to 133° apart)", "O2 and O4": "3 Sb (2 at 1.97 to 2.02 and 1 at 2.66 to 2.70 Å, the nearest two 126 to 129° apart)", "O3": "3 Sb (1 at 2.03 and 2 at 2.08 Å)", "I": "6 O at 3.59 to 3.80 Å"}, "shortest_distances_of_other_pairs_Å": {"Sb–Sb": 3.36}, "lowest_mixture_of_other_formulas": [{"formula": "Sb3O4I", "space_group": "Pna2_1", "share_of_atoms": 0.615, "formation_energy_eV_per_atom": -1.289, "structure_is_from": "the Materials Project"}, {"formula": "Sb2O3", "space_group": "Pccn", "share_of_atoms": 0.385, "formation_energy_eV_per_atom": -1.449, "structure_is_from": "the Materials Project"}], "energy_above_that_mixture_meV_per_atom": 4}, "measured": ["Measured at an unlisted temperature: a = 6.772 Å, b = 12.726 Å, c = 13.392 Å and β = 120.10° (Krämer, Acta Crystallographica B 31, 234, 1975; COD 2106366). The relaxed volume is 1.1% smaller. In the measured cell, the relaxed fractional coordinates put every atom within 0.09 Å of its measured place.", "Measured on Sb5O7I (phase not stated): density 5.55 g/cm³.", "Measured: optical gap 3.3 eV (2MC, single crystal, 298 K, optical absorption edge).", "Measured: volume 19.20 Å³/atom (diffraction)."], "structure": {"cell": {"a": 6.77, "b": 12.652, "c": 13.475, "beta": 121.19}, "sites": [["Sb", "4e", 0.0424, 0.2363, 0.0963], ["Sb", "4e", 0.3268, 0.241, 0.4332], ["Sb", "4e", 0.3263, 0.5506, 0.0814], ["Sb", "4e", 0.3308, 0.548, 0.5721], ["Sb", "4e", 0.3441, 0.7438, 0.2581], ["O", "4e", 0.0189, 0.6116, 0.5025], ["O", "4e", 0.102, 0.6709, 0.0418], ["O", "4e", 0.3383, 0.2479, 0.5869], ["O", "4e", 0.3964, 0.6681, 0.4948], ["O", "4e", 0.4578, 0.633, 0.7147], ["O", "4e", 0.4754, 0.6164, 0.004], ["O", "4e", 0.4804, 0.1383, 0.2766], ["I", "4e", 0.0318, 0.0051, 0.7446]], "relaxed_in": "r²SCAN+rVV10", "before_relaxation": {"source": "a measured one from the Crystallography Open Database", "space_group": "P2_1/c", "cell": {"a": 6.772, "b": 12.726, "c": 13.392, "beta": 120.1}, "sites": [["Sb", "4e", 0.0404, 0.2379, 0.0939], ["Sb", "4e", 0.3243, 0.2419, 0.4316], ["Sb", "4e", 0.3278, 0.5523, 0.0819], ["Sb", "4e", 0.3326, 0.5504, 0.5758], ["Sb", "4e", 0.3494, 0.7447, 0.2619], ["O", "4e", 0.0258, 0.6164, 0.5074], ["O", "4e", 0.0916, 0.6661, 0.0389], ["O", "4e", 0.3351, 0.2486, 0.5853], ["O", "4e", 0.4076, 0.6659, 0.4989], ["O", "4e", 0.4617, 0.6346, 0.7175], ["O", "4e", 0.4736, 0.62, 0.0048], ["O", "4e", 0.4847, 0.141, 0.2787], ["I", "4e", 0.0305, 0.0048, 0.746]]}}, "notes_on_the_results": {"notes": ["Through its 3 to 4 O, each Sb shares an edge with 0 to 1 Sb, and corners with 2 to 5 Sb (Sb–O–Sb 117 to 133°). That count leaves out I.", "The strongest bonds, judged by their lengths, form layers and single I atoms, and the shortest contact between those is O–O at 2.83 Å. That joins two of one kind of part, and not parts of different kinds.", "The Sb₂O₃ in the mixture lies 4 meV per atom below its usual form, which is in space group Fd-3m (COD 9007609).", "Another structure of this formula, one from the Materials Project in space group Pnn2, lies 1 meV per atom above the crystal, which counts as a tie, and has nearly the same volume.", "The relaxed crystal is itself among the listed phases, one from the Materials Project, and the Materials Project or the COD lists a sample in its space group.", "No moments survive from a start with parallel spins.", "The band gap is direct, at Γ.", "Its band edges weren't searched for again with spin–orbit coupling, so its gap with that may be too wide."]}, "run_times": {"relaxation_and_ground_state": ["The learned potential PET-MAD, first guess at the structure, which DFT may not use (52 atoms): 21 s on 4 vCPUs (AMD EPYC).", "Our DFT code, r²SCAN+rVV10 single point, 2 runs (52 atoms, 12 k-points): 14 s and 24 s (spin-polarised) on 16 vCPUs (Intel Xeon).", "Our DFT code, r²SCAN+rVV10 relaxation, 2 runs (52 atoms): 40 s (12 k-points, 9 steps) and 58 s (54 k-points, 2 steps) on 16 vCPUs.", "Our DFT code, r²SCAN+rVV10 single point with band energies, 2 runs (52 atoms, 12 k-points): 33 s (bands at 26 k-points) and 62 s (bands at 52 k-points) on 16 vCPUs (AMD EPYC).", "Our DFT code, r²SCAN+rVV10+SOC single point with band energies (52 atoms, 12 k-points, bands at 11 k-points): 76 s on 16 vCPUs (AMD EPYC).", "Together these used 83 vCPU-minutes."]}}